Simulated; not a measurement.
{"formula": "RbH2PO3", "space_group": "P2_1/c", "property": "point defect", "of": {"defect": "interstitial Li"}, "method": {"name": "HSE06 supercell at one k-point, with the atoms held where r²SCAN left them after a search in PBEsol, and corrected for its size", "program": "VASP 6.6.1, with our DFT code for the band gap and the permittivities, and pydefect 0.10.1 for the correction"}, "notes": ["Charges from +1 to −1 were calculated, in a supercell of 112 atoms whose images lie 11.5 Å apart. There, at one mean-value k-point, away from Γ, VASP relaxed seven defect structures with PBEsol, and then, with r²SCAN, the best at each charge that the defect held. A relaxation stops, often at its first step in the second functional, once it is predicted to gain under 4 meV more in the first or 8 meV in the second, and that gain is counted. One that runs out of steps may have up to 50 meV left. The size correction (after Kumagai and Oba) uses a static permittivity of 4.7 to 5.6 by axis.", "Only its likeliest places were calculated, so a lower one may have been missed. Only the nearest neighbours are listed, so longer bonds may be left out.", "The remaining notes are on the crystal's structure and ground state.", "The gap in r²SCAN is typically 20 to 30% too narrow, by our tests."], "caution": "Some of these results are doubtful; see the notes after them.", "structure": {"cell": {"a": 7.547, "b": 8.695, "c": 12.535, "beta": 102.59}, "sites": [["Rb", "4e", 0.0531, 0.0192, 0.2305], ["Rb", "4e", 0.3992, 0.2408, 0.4875], ["H", "4e", 0.1945, 0.5906, 0.0187], ["H", "4e", 0.2676, 0.5916, 0.5487], ["H", "4e", 0.2357, 0.1505, 0.6931], ["H", "4e", 0.3704, 0.6384, 0.2444], ["P", "4e", 0.0719, 0.715, 0.0027], ["P", "4e", 0.4738, 0.5022, 0.2529], ["O", "4e", -0.0008, 0.7368, 0.1036], ["O", "4e", 0.062, 0.1891, 0.604], ["O", "4e", 0.1943, 0.6436, 0.4815], ["O", "4e", 0.3297, 0.1291, 0.7612], ["O", "4e", 0.395, 0.0052, 0.1374], ["O", "4e", 0.4497, 0.5149, 0.847]], "relaxed_in": "r²SCAN", "starting_structure": "a measured one from the Crystallography Open Database"}, "values": {"host_band_gap_eV": 8.1, "stable_charges": [1], "further_charges_may_be_stable": true, "transition_levels": []}, "ground_state": {"method": "r²SCAN", "program": "our DFT code", "energy_above_hull_meV_per_atom": 4, "magnetic_order": "none"}, "notes_on_the_results": {"notes": ["VASP then ran HSE06 on three of the defect's structures and on the perfect cell, with the atoms held. Those are the states that were stable in r²SCAN or might become so, and the hybrid hasn't tested any other charge. The valence-band top is the perfect cell's highest level, moved by r²SCAN's step from its k-point to the true top, and the gap of 8.1 eV is HSE06's by our DFT code.", "The study in r²SCAN has these doubts. A charge more negative than 0 would be unusual for this defect, and isn't counted. Whether a charge more negative than +1 is stable isn't known, since that turns on an energy that this method can't give. The hybrid ran only on its structures, so a level beside a charge of −1 isn't settled here either.", "As the Fermi level rises through the gap, the defect's charge seems to go from +1 to −1. (+1/−1) isn't settled, and came out 5.65 eV above the valence-band top and 2.45 eV below the conduction-band bottom. It takes more than one electron at once (negative U), and there the charge 0 lies 1.32 eV higher.", "Counting from the valence-band top, the study from r²SCAN's energies, in the same gap, has (+1/−1) at 5.60 eV. Not all of that study's levels are settled.", "At a charge of +1, it has 3 O at 1.92 to 2.03 Å and 1 H at 2.13 Å. At a charge of −1, it has 1 H at 1.71 Å, 2 O at 1.99 to 2.07 Å and 1 P at 2.51 Å, and one H atom has moved 2.0 Å off its site.", "At a charge of −1 the defect has more electrons than its kind usually holds. The extra electrons may be trapped on the host's atoms beside it, and no run shows whether they would be lower if trapped far away.", "HSE06 often makes so wide a gap too narrow, by a few tenths of an eV or, in the widest, by over 2 eV, so levels may lie further from one edge or both than is given, and one just inside the true gap may be missed."], "on_the_method": {"known_error": "This sort of defect wasn't checked systematically, but donors' levels deeper than 0.1 eV were 0.3 eV from measured ones on average, and anion vacancies' 0.5 eV."}}, "run_times": {"this_property": ["Our DFT code, r²SCAN single point (56 atoms, 12 k-points): 10 s on 16 vCPUs (AMD EPYC).", "Our DFT code, HSE06 single point with band energies (56 atoms, 12 k-points, bands at 2 k-points): 3.8 min on 32 vCPUs (AMD EPYC).", "Our DFT code, r²SCAN single point with band energies (56 atoms, 24 k-points, bands at 4 k-points): 12 s on 16 vCPUs (AMD EPYC).", "Our DFT code, r²SCAN DFPT Γ-point phonons, permittivity and Born charges with their ground state (56 atoms, 12 k-points, further k-points of its own for the field's response): 2.8 min on 16 vCPUs (AMD EPYC).", "pydefect, finite-size charge corrections, 9 runs: 2 to 4 s each on 4 vCPUs, summing to 25 s.", "Its runs, timed or not, include those on the perfect crystal, and the semilocal search for the defect's structures."]}}